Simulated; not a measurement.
{"formula": "InCrF3", "space_group": "C2/m", "property": "refractive index and optical absorption", "method": {"name": "r²SCAN+U+rVV10 by independent particles, moved to HSE06's gap, without excitons, local fields, phonons or spin–orbit coupling", "program": "dft", "known_error": "We have no test on magnets, and in our tests on 54 other crystals with direct gaps over 1.2 eV, it missed the refractive index measured below the gap by 3% on average."}, "notes": ["In a magnet one shift for all transitions is crude, and those within an ion's own shell, which colour many such crystals, are missing. Local fields would lower the index and the absorption most for light polarised perpendicular to its chains.", "Spin–orbit coupling, which is left out, may change the gap and this spectrum.", "The onsets share the error of HSE06's gap. In our tests on 44 magnetic insulators of 3d metals, HSE06 missed the measured gap, mostly an edge of absorption, by 0.7 eV on average, and was usually too wide.", "The remaining notes are on the crystal's structure and ground state.", "In our tests on five chlorides and bromides, the gap in r²SCAN with a U was up to 1.5 eV too narrow. We have tested no fluoride, whose gap may be several eV too narrow.", "r²SCAN+U+rVV10 can choose the wrong magnetic order, or give one to a crystal that really has none."], "caution": "The crystal's structure or ground state is in some doubt; see the notes after the results.", "structure": {"cell": {"a": 15.619, "b": 3.161, "c": 7.509, "beta": 124.18}, "sites": [["In", "4i", 0.1348, 0, 0.3448], ["Cr", "4i", 0.3761, 0, 0.1806], ["F", "4i", 0.0578, 0, 0.8713], ["F", "4i", 0.2041, 0, 0.8146], ["F", "4i", 0.4264, 0, 0.5341]], "relaxed_in": "r²SCAN+U+rVV10 (U = 1 eV on Cr)", "starting_structure": "a calculated one from the Alexandria database"}, "values": {"refractive_index_at_long_wavelengths": 2.5, "electronic_permittivity": 6.65, "refractive_index_at_589_nm": 2.31, "refractive_index_at_589_nm_by_polarisation": {"along b": 2.43, "at 17° from c": 1.88, "at 51° from a": 2.63}, "birefringence_at_long_wavelengths": 1.467, "birefringence_at_589_nm": 0.752, "abbe_number": null, "onset_of_direct_absorption_at_1_per_μm_eV": 1.62, "onset_above_band_gap_eV": 0.1, "onset_of_direct_absorption_at_10_per_μm_eV": 1.76, "direct_absorption_at_589_nm_per_μm": 38, "efficiency_of_an_ideal_solar_cell_0.5_μm_thick_by_direct_absorption_percent": 27.9}, "ground_state": {"method": "r²SCAN+U+rVV10", "program": "dft", "energy_above_hull_meV_per_atom": 174, "magnetic_order": "antiferromagnetic"}, "notes_on_the_results": {"notes": ["Every transition is moved up by 0.31 eV, which makes the least direct gap 1.60 eV, as in HSE06. The band gap in HSE06 is 1.52 eV, and without phonons nothing is absorbed between the two.", "The transition across r²SCAN+U+rVV10's least direct gap is weak: its Kane energy 2|p|²/m is 0.50 eV, as a mean over polarisations. The first transition at that point whose mean Kane energy is 1 eV or more lies 0.20 eV higher.", "Some polarisation reaches 1 per μm at 1.60 eV, and at 1.81 eV all of them do, a spread of 0.21 eV. The first polarisation lies along b and the last at 16° from a, 90° apart.", "Up to 9 eV, the mean ε₂, smoothed by 0.1 eV, has peaks of 18 at 1.9 eV, 4.5 at 3.5 eV and 3.2 at 7.2 eV.", "Light of 589 nm lies above the direct gap, so the index there is the real part of a complex one, which we haven't tested and which can change fast with the wavelength. The mean index doesn't rise from 656 nm to 486, where it is 3.58 and 2.07, so it has no Abbe number.", "The mean indices, the absorption, its onsets and the efficiency are from n and k averaged over the three principal polarisations, whose permittivities are the eigenvalues of the complex tensor. The electronic permittivity is the mean of those eigenvalues in the static limit, and so needn't be the mean index squared. At 589 nm the three polarisations have indices of 1.88, 2.43 and 2.63, and coefficients 4πk/λ of 5.4, 102 and 5.6 per μm. The onsets that are given for single polarisations are for linear ones, which needn't be these. Where the polarisations differ much, a real film or powder can be far from their mean, depending on its grains' size and orientation. Strong transitions at lower photon energies push at least one polarisation's ε₁ near or below zero there. Local fields and those transitions' lifetimes would move and weaken that resonance, so the values at this wavelength are only rough.", "Sunlight (AM1.5G) offers 28.3 mA/cm² above the band gap of 1.52 eV, of which a film 500 nm thick on a mirror, with no reflection at its front, absorbs 24.8 by direct transitions. With only the radiative loss of a perfect absorber with that gap, a film's efficiency would be 27.9%.", "The remaining notes are on the crystal's structure and ground state.", "The crystal's relaxation moved far from the starting structure."]}, "run_times": {"this_property": ["HSE06 single point with band energies, 2 runs (20 atoms, 40 k-points, bands at 9 k-points, spin-polarised): 43 to 74 s each on 16 vCPUs (AMD EPYC).", "PBEsol+U single point, 2 runs (20 atoms, 12 k-points, spin-polarised): 8 to 9 s each on 4 vCPUs (AMD EPYC).", "PBEsol+U search for the lowest filling of the orbitals (20 atoms, 12 k-points, spin-polarised, light settings): 37 s on 4 vCPUs (AMD EPYC).", "r²SCAN+U+rVV10 single point with independent-particle optics (20 atoms, 144 k-points, 180 bands, k·p interpolation between the k-points, spin-polarised): 96 s on 16 vCPUs (AMD EPYC).", "r²SCAN+U+rVV10 single point with independent-particle optics (20 atoms, 144 k-points, 1 k-point for the optics, 47 empty bands, spin-polarised): 66 s on 16 vCPUs (AMD EPYC).", "Together these used 78 vCPU-minutes."]}}